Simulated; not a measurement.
{"conductor": "RuAl (CsCl type)", "boundary": "Σ11 (441)/(-2-25)[1-10] asymmetric tilt boundary", "disorientation_deg": 50.5, "series": ["The resistance of grain boundaries in RuAl (CsCl type): the misorientation of the (113) twin, on other planes through [1-10]", "The resistance of the Σ11 (441)/(-2-25)[1-10] asymmetric tilt boundary in cubic conductors"], "method": "Landauer transmission at zero bias between two semi-infinite perfect crystals, from plane-wave PAW DFT in our DFT code, in r²SCAN, PBEsol and LAK (the meta-GGA of Lebeda, Aschebrock and Kümmel), all on one structure. The junction's potential comes from a slab of 189 atoms, with about 15 Å or more of each crystal, k-points that span 38 Å or more, a Gaussian smearing of 0.1 eV and no search for lower electronic states. The program then solved that slab again with Fermi–Dirac occupations at 300 K, on k-points that it chose for an error of 1% in the resistance (171 inequivalent ones in r²SCAN, where the table of runs counts the first run's). Each crystal's potential comes from a bulk run of its own. The plane waves fade out smoothly around 450 eV in r²SCAN, 360 eV in PBEsol and 570 eV in LAK. The conductance per area, G, is averaged over the electrons' energies at 300 K, with the atoms at rest, and is summed over 306 inequivalent k-points in r²SCAN, which the program refined. With G₁ and G₂ the perfect crystals' ballistic conductances, the specific resistance is 1/G − (1/G₁ + 1/G₂)/2, a formula that takes the arriving electrons' directions to be randomised. 1 fΩ m² is 10⁻¹⁵ Ω m².", "structure_found_by": "The clean boundary is flat, ordered and at 0 K. 1,573 trials on interatomic potentials, ranked by the learned potential PET-MAD, proposed its forms, at the crystal's own composition. r²SCAN relaxed the best in a periodic bicrystal, whose boundaries are about 13 Å apart, and this is the lowest that ended soundly, or the simplest that ties with it. It was then set between two perfect crystals at r²SCAN's lattice, which were held at the offset of that bicrystal's grains, and r²SCAN relaxed the 19 Å between them again, in a slab with about 7 Å or more of each.", "tests": "On 15 ordered grain boundaries in 11 conductors, 25 Å of each crystal in the slab changed the resistance by at most 0.5%. Relaxing a region about 10 Å thicker around each of those boundaries changed its resistance by at most 2%. As a second code, SIESTA with TBtrans repeated 200 of our smaller ordered boundaries in PBEsol, on the same structures and by the same formula. Of those, 95 had a guest, and 183 were drawn at random. It gave no result on 2 more. Our DFT code's whole resistance differed from SIESTA's by a median 1.3%, and by at most 20%.", "lab_check": "We found no usable measurement of the resistance of a boundary or fault in such a compound. On elemental metals' clean boundaries this method missed its lab check, as in earlier studies, since real polycrystals resisted up to several times as much.", "doubts": ["Some of these results are doubtful; see the notes after them."], "results": {"r²SCAN": {"specific_resistance_fOhm_m2": 1.32, "conductance_per_fOhm_m2": 0.4874, "perfect_crystal's_ballistic_conductance_per_fOhm_m2": {"lower grain": 1.37, "upper grain": 1.35}, "percent_of_channels_reflected": {"lower grain": 64.3, "upper grain": 63.9}, "percent_that_must_reflect_for_want_of_a_channel_at_the_same_wavevector_of_this_cell": {"lower grain": 8.0, "upper grain": 7.0}, "program's_estimate_of_the_k_sum's_error_in_the_conductance_percent": 0.7}, "PBEsol": {"specific_resistance_fOhm_m2": 1.24, "conductance_per_fOhm_m2": 0.5068, "perfect_crystal's_ballistic_conductance_per_fOhm_m2": {"lower grain": 1.37, "upper grain": 1.36}, "percent_of_channels_reflected": {"lower grain": 63.1, "upper grain": 62.6}, "percent_that_must_reflect_for_want_of_a_channel_at_the_same_wavevector_of_this_cell": {"lower grain": 8.0, "upper grain": 7.0}, "program's_estimate_of_the_k_sum's_error_in_the_conductance_percent": 0.7}, "LAK": {"specific_resistance_fOhm_m2": 1.4, "conductance_per_fOhm_m2": 0.4668, "perfect_crystal's_ballistic_conductance_per_fOhm_m2": {"lower grain": 1.36, "upper grain": 1.35}, "percent_of_channels_reflected": {"lower grain": 65.7, "upper grain": 65.3}, "percent_that_must_reflect_for_want_of_a_channel_at_the_same_wavevector_of_this_cell": {"lower grain": 8.0, "upper grain": 7.0}, "program's_estimate_of_the_k_sum's_error_in_the_conductance_percent": 0.6}}, "range_across_methods_as_percent_of_their_mean": 12.4, "resistivity_that_one_such_boundary_across_a_line_every_10_nm_would_add_uOhm_cm": {"r²SCAN": 13.2, "PBEsol": 12.4, "LAK": 14.0}, "copper_calculated_likewise": {"boundary": "Σ5 (210)[001] symmetric tilt boundary", "specific_resistance_fOhm_m2": {"r²SCAN": 0.142, "PBEsol": 0.14, "LAK": 0.146}, "this_boundary's_over_that": {"r²SCAN": 9.3, "PBEsol": 8.9, "LAK": 9.6}}, "the_boundary": {"about": "In r²SCAN, for the clean boundary in the periodic bicrystal. A bond joins unlike atoms within 3.23 Å. An atom is disturbed if its neighbours lie, as a root mean square, over a tenth of the shortest bond from their places in either grain.", "lattice_constants_A": [2.983, 2.983, 2.983], "energy_J_m2": 1.722, "excess_volume_A3_per_A2": 0.26, "repeat's_area_A2": 51.1, "the_boundary's_plane_is": "no mirror or glide plane", "disturbed_atoms_per_nm2": 35.2, "net_bonds_missing_per_nm2": 13.7, "shortest_distances_A": {"bicrystal": {"Al–Al": 2.45, "Al–Ru": 2.32, "Ru–Ru": 2.67}, "bulk": {"Al–Al": 2.98, "Al–Ru": 2.58, "Ru–Ru": 2.98}}}, "its_electrons": {"method": "r²SCAN", "percent_reflected_at_0.15_eV_below_the_Fermi_level_at_it_and_0.15_eV_above": [61, 64, 66]}, "structure": {"repeat_in_the_plane_A": [[4.2186, 0.0, 0.0], [2.1093, 12.1171, 0.0]], "lower_crystal": {"fills_the_heights_below_A": 3.278, "vectors_A": [[4.2186, 0.0, 0.0], [-2.1093, 12.1171, 0.0], [0.0, -2.9375, 0.5193]], "atoms_A": [["Ru", 2.109, 12.117, 6.524], ["Al", 2.109, 11.016, 8.86]]}, "atoms_between_A": [["Ru", 2.109, 5.511, 3.409], ["Al", 4.219, 4.04, 3.665], ["Ru", 2.109, 2.572, 3.927], ["Al", 4.219, 1.088, 4.185], ["Ru", 4.219, 11.747, 4.448], ["Al", 2.109, 10.269, 4.719], ["Ru", 4.219, 8.814, 4.962], ["Al", 2.109, 7.355, 5.251], ["Ru", 4.219, 5.888, 5.464], ["Al", 2.109, 4.427, 5.751], ["Ru", 4.219, 2.926, 5.985], ["Al", 2.109, 1.463, 6.261], ["Ru", 0.0, -0.02, 6.528], ["Al", 4.219, 10.632, 6.786], ["Ru", 2.109, 9.187, 7.092], ["Al", 4.219, 7.732, 7.287], ["Ru", 2.109, 6.271, 7.598], ["Al", 4.219, 4.794, 7.741], ["Ru", 2.109, 3.305, 8.059], ["Al", 4.219, 1.775, 8.333], ["Ru", 2.109, 0.347, 8.584], ["Al", 2.109, 10.988, 8.928], ["Ru", 4.219, 9.551, 9.162], ["Al", 2.109, 8.116, 9.5], ["Ru", 4.219, 6.619, 9.607], ["Al", 2.109, 5.162, 9.93], ["Ru", 4.219, 3.682, 9.999], ["Al", 2.109, 2.185, 10.35], ["Ru", 4.219, 0.662, 10.741], ["Al", 4.219, 11.401, 10.834], ["Al", 4.219, 8.375, 11.309], ["Ru", 2.109, 9.912, 11.67], ["Al", 4.219, 5.408, 11.701], ["Al", 4.219, 2.599, 12.104], ["Ru", 2.109, 6.994, 12.214], ["Ru", 2.109, 4.156, 12.362], ["Ru", 2.109, 1.547, 12.933], ["Al", 4.219, 11.231, 13.385], ["Ru", 4.219, 8.828, 13.61], ["Al", 4.219, 6.364, 13.958], ["Ru", 4.219, 3.706, 14.146], ["Al", 4.219, 0.969, 14.327], ["Ru", 2.109, 10.488, 14.544], ["Al", 2.109, 7.971, 14.807], ["Ru", 2.109, 5.387, 14.931], ["Al", 2.109, 2.827, 15.32], ["Ru", 2.109, 0.29, 15.606], ["Al", 4.219, 9.873, 15.942], ["Ru", 4.219, 7.315, 16.178], ["Al", 4.219, 4.766, 16.431], ["Ru", 4.219, 2.16, 16.622], ["Al", 2.109, 11.689, 16.903], ["Ru", 2.109, 9.121, 17.184], ["Al", 2.109, 6.543, 17.411], ["Ru", 2.109, 3.996, 17.659], ["Al", 2.109, 1.433, 17.94], ["Ru", 4.219, 10.99, 18.233], ["Al", 4.219, 8.417, 18.495], ["Ru", 4.219, 5.844, 18.74], ["Al", 4.219, 3.265, 18.969], ["Ru", 4.219, 0.696, 19.244], ["Al", 2.109, 10.237, 19.51], ["Ru", 2.109, 7.664, 19.774], ["Al", 2.109, 5.088, 20.012], ["Ru", 2.109, 2.528, 20.281], ["Al", 4.219, 12.08, 20.553], ["Ru", 4.219, 9.505, 20.816], ["Al", 4.219, 6.932, 21.077], ["Ru", 4.219, 4.358, 21.324], ["Al", 4.219, 1.791, 21.584], ["Ru", 2.109, 11.334, 21.851], ["Al", 2.109, 8.764, 22.111], ["Ru", 2.109, 6.186, 22.37]], "upper_crystal": {"fills_the_heights_above_A": 22.494, "vectors_A": [[-4.2186, 0.0, 0.0], [2.1093, -12.1171, 0.0], [0.0, -5.1406, 0.5193]], "atoms_A": [["Ru", 2.109, 12.809, 19.249], ["Al", 2.109, 10.239, 19.508]]}}, "notes_on_the_results": {"doubts": ["In the transmission's longer slab r²SCAN leaves a force of 0.12 eV/Å on a relaxed atom."]}, "run_times": ["r²SCAN relaxation between two leads, in our DFT code (127 atoms): 13 s on one H200.", "r²SCAN transmission in our DFT code (189 atoms): 486 s on one H200.", "PBEsol transmission in our DFT code (189 atoms): 427 s on one H200.", "LAK transmission in our DFT code (189 atoms): 663 s on one H200."]}